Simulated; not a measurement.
{"series": "Wet etching by HF, with 3 further water molecules: M(OH)–M′ in a ten-atom cage, as on a (111) face", "what_changes": "the elements", "about": "These values are gathered from the members' own records, and the series may have further members that aren't given here. A pair of members is compared in the methods that have both. The methods disagree on it if two put it in opposite orders, each by more than any stated margin, and it's otherwise too close to tell if one is within that margin. Signs are counted likewise. A percentage is null where the mean size is within the margin. Agreement between methods doesn't show that they're right.", "quantities": [{"quantity": "the free-energy barrier at 25 °C, in kJ/mol, as the largest rise from the separate reactants, their complex or an intermediate", "methods_and_checks": ["Each cluster is a free molecule, whose name gives the bond that breaks after a dash, or as atoms 1 and 2 of its SMILES, and one step's rate isn't a film's etch rate. The functionals' values are def2-TZVPD single points by PySCF 2.15.1, in SMD water unless another continuum is named, on B3LYP-D4's structures, which a learned potential proposed, and with B3LYP-D4's vibrations. Any CCSD(T) is Psi4 1.11's DLPNO, with MP2's correction to the basis limit and ωB97M-V's solvation. The separate reactants are the cluster alone, and the etchant with its waters, each at 1 mol/L but for water, which is pure. Every method's barrier is along the path whose top is the lowest found by ωB97M-V, though it may start from a minimum beside that path, and every method's highest free energy is on that same path, which needn't be the lowest by the other methods. These calculations missed their check against measurements. ωB97M-V's barriers are 13 kJ/mol (17%) off on average for molecules in water, and order 49 of 53 clearly different pairs rightly, but its differences are about as far off as the measured ones are large. Against films' etch rates it's 27 kJ/mol (30%) off for Si, Ge and their compounds, and 44 (54%) too low for metals' oxides. It orders only 24 of 35 clear pairs of films rightly, and wrongly makes nitride faster than silica in dilute HF, and Ge slower than Si in H₂O₂."], "members": [{"member": "Si(OH)–Si at a corner of a ten-atom cage cut from silicon and capped with H, as on a (111) face", "note": "Associative. Its record lists a doubt.", "ωB97M-V": 86.8, "PBE0-D3(BJ)": 92.7, "r²SCAN-D4": 86.4, "LC-ωPBE-D3(BJ)": 109.0, "ωB97M-V in C-PCM": 98.1}, {"member": "Si(OH)–Ge at a corner of a ten-atom cage cut from silicon and capped with H, as on a (111) face, with Si elsewhere", "note": "Associative. Its record lists a doubt.", "ωB97M-V": 64.0, "PBE0-D3(BJ)": 70.4, "r²SCAN-D4": 62.6, "LC-ωPBE-D3(BJ)": 88.6, "ωB97M-V in C-PCM": 74.9}, {"member": "Ge(OH)–Si at a corner of a ten-atom cage cut from silicon and capped with H, as on a (111) face, with Si elsewhere", "note": "Direct.", "ωB97M-V": 152.4, "PBE0-D3(BJ)": 154.3, "r²SCAN-D4": 146.7, "LC-ωPBE-D3(BJ)": 171.8, "ωB97M-V in C-PCM": 160.2}, {"member": "Ge(OH)–Ge at a corner of a ten-atom cage cut from germanium and capped with H, as on a (111) face", "note": "Associative. Its record lists a doubt.", "ωB97M-V": 130.1, "PBE0-D3(BJ)": 136.0, "r²SCAN-D4": 130.1, "LC-ωPBE-D3(BJ)": 155.5, "ωB97M-V in C-PCM": 138.2}], "agreement": {"margin": 4.0, "all methods": {"on_each_member's_sign": {"agree": 4, "disagree": 0}, "on_each_pair's_order": {"agree": 6, "disagree": 0}}, "PBE0-D3(BJ) against ωB97M-V": {"on_each_member's_sign": {"agree": 4, "disagree": 0}, "on_each_pair's_order": {"agree": 6, "disagree": 0}, "mean_difference": 5.03, "mean_absolute_difference_as_percent_of_the_mean_size": 4.6, "mean_absolute_difference_in_changes_between_members_as_percent_of_their_mean_size": 4.4}, "r²SCAN-D4 against ωB97M-V": {"on_each_member's_sign": {"agree": 4, "disagree": 0}, "on_each_pair's_order": {"agree": 6, "disagree": 0}, "mean_difference": -1.88, "mean_absolute_difference_as_percent_of_the_mean_size": 1.7, "mean_absolute_difference_in_changes_between_members_as_percent_of_their_mean_size": 5.9}, "LC-ωPBE-D3(BJ) against ωB97M-V": {"on_each_member's_sign": {"agree": 4, "disagree": 0}, "on_each_pair's_order": {"agree": 6, "disagree": 0}, "mean_difference": 22.9, "mean_absolute_difference_as_percent_of_the_mean_size": 21.1, "mean_absolute_difference_in_changes_between_members_as_percent_of_their_mean_size": 6.6}, "ωB97M-V in C-PCM against ωB97M-V": {"on_each_member's_sign": {"agree": 4, "disagree": 0}, "on_each_pair's_order": {"agree": 6, "disagree": 0}, "mean_difference": 9.52, "mean_absolute_difference_as_percent_of_the_mean_size": 8.8, "mean_absolute_difference_in_changes_between_members_as_percent_of_their_mean_size": 4.3}}}, {"quantity": "the path's highest free energy above the separate reactants at 25 °C, in kJ/mol", "methods_and_checks": ["Each cluster is a free molecule, whose name gives the bond that breaks after a dash, or as atoms 1 and 2 of its SMILES, and one step's rate isn't a film's etch rate. The functionals' values are def2-TZVPD single points by PySCF 2.15.1, in SMD water unless another continuum is named, on B3LYP-D4's structures, which a learned potential proposed, and with B3LYP-D4's vibrations. Any CCSD(T) is Psi4 1.11's DLPNO, with MP2's correction to the basis limit and ωB97M-V's solvation. The separate reactants are the cluster alone, and the etchant with its waters, each at 1 mol/L but for water, which is pure. Every method's barrier is along the path whose top is the lowest found by ωB97M-V, though it may start from a minimum beside that path, and every method's highest free energy is on that same path, which needn't be the lowest by the other methods. These calculations missed their check against measurements. ωB97M-V's barriers are 13 kJ/mol (17%) off on average for molecules in water, and order 49 of 53 clearly different pairs rightly, but its differences are about as far off as the measured ones are large. Against films' etch rates it's 27 kJ/mol (30%) off for Si, Ge and their compounds, and 44 (54%) too low for metals' oxides. It orders only 24 of 35 clear pairs of films rightly, and wrongly makes nitride faster than silica in dilute HF, and Ge slower than Si in H₂O₂."], "members": [{"member": "Si(OH)–Si at a corner of a ten-atom cage cut from silicon and capped with H, as on a (111) face", "ωB97M-V": 86.8, "PBE0-D3(BJ)": 92.7, "r²SCAN-D4": 86.4, "LC-ωPBE-D3(BJ)": 109.0, "ωB97M-V in C-PCM": 98.1}, {"member": "Si(OH)–Ge at a corner of a ten-atom cage cut from silicon and capped with H, as on a (111) face, with Si elsewhere", "ωB97M-V": 64.0, "PBE0-D3(BJ)": 70.4, "r²SCAN-D4": 62.6, "LC-ωPBE-D3(BJ)": 88.6, "ωB97M-V in C-PCM": 74.9}, {"member": "Ge(OH)–Si at a corner of a ten-atom cage cut from silicon and capped with H, as on a (111) face, with Si elsewhere", "ωB97M-V": 152.4, "PBE0-D3(BJ)": 154.3, "r²SCAN-D4": 146.7, "LC-ωPBE-D3(BJ)": 171.8, "ωB97M-V in C-PCM": 160.2}, {"member": "Ge(OH)–Ge at a corner of a ten-atom cage cut from germanium and capped with H, as on a (111) face", "ωB97M-V": 130.1, "PBE0-D3(BJ)": 136.0, "r²SCAN-D4": 130.1, "LC-ωPBE-D3(BJ)": 155.5, "ωB97M-V in C-PCM": 138.2}], "agreement": {"margin": 4.0, "all methods": {"on_each_member's_sign": {"agree": 4, "disagree": 0}, "on_each_pair's_order": {"agree": 6, "disagree": 0}}, "PBE0-D3(BJ) against ωB97M-V": {"on_each_member's_sign": {"agree": 4, "disagree": 0}, "on_each_pair's_order": {"agree": 6, "disagree": 0}, "mean_difference": 5.03, "mean_absolute_difference_as_percent_of_the_mean_size": 4.6, "mean_absolute_difference_in_changes_between_members_as_percent_of_their_mean_size": 4.4}, "r²SCAN-D4 against ωB97M-V": {"on_each_member's_sign": {"agree": 4, "disagree": 0}, "on_each_pair's_order": {"agree": 6, "disagree": 0}, "mean_difference": -1.88, "mean_absolute_difference_as_percent_of_the_mean_size": 1.7, "mean_absolute_difference_in_changes_between_members_as_percent_of_their_mean_size": 5.9}, "LC-ωPBE-D3(BJ) against ωB97M-V": {"on_each_member's_sign": {"agree": 4, "disagree": 0}, "on_each_pair's_order": {"agree": 6, "disagree": 0}, "mean_difference": 22.9, "mean_absolute_difference_as_percent_of_the_mean_size": 21.1, "mean_absolute_difference_in_changes_between_members_as_percent_of_their_mean_size": 6.6}, "ωB97M-V in C-PCM against ωB97M-V": {"on_each_member's_sign": {"agree": 4, "disagree": 0}, "on_each_pair's_order": {"agree": 6, "disagree": 0}, "mean_difference": 9.52, "mean_absolute_difference_as_percent_of_the_mean_size": 8.8, "mean_absolute_difference_in_changes_between_members_as_percent_of_their_mean_size": 4.3}}}, {"quantity": "the free energy of the whole reaction with the neutral reagent, between separate molecules with no explicit water at 25 °C, in kJ/mol", "methods_and_checks": ["Each cluster is a free molecule, whose name gives the bond that breaks after a dash, or as atoms 1 and 2 of its SMILES, and one step's rate isn't a film's etch rate. The functionals' values are def2-TZVPD single points by PySCF 2.15.1, in SMD water unless another continuum is named, on B3LYP-D4's structures, which a learned potential proposed, and with B3LYP-D4's vibrations. Any CCSD(T) is Psi4 1.11's DLPNO, with MP2's correction to the basis limit and ωB97M-V's solvation. The separate reactants are the cluster alone, and the etchant with its waters, each at 1 mol/L but for water, which is pure.", "Against eight measured equilibria, ωB97M-V's net reactions are 28 kJ/mol (109%) too favourable for the four in which HF replaces a borate's OH, and 6 (47%) off on average for the rest.", "Against the NBS tables (Wagman et al., J. Phys. Chem. Ref. Data 11, Suppl. 2, 1982), ωB97M-V in SMD hydrates a lone HF 14 kJ/mol (43%) too weakly, and a water 4 kJ/mol (16%) too strongly, which by itself makes the side with HF too high."], "members": [{"member": "Si(OH)–Si at a corner of a ten-atom cage cut from silicon and capped with H, as on a (111) face", "ωB97M-V": -91.9, "PBE0-D3(BJ)": -67.5, "r²SCAN-D4": -83.9, "LC-ωPBE-D3(BJ)": -76.0, "CCSD(T)": -79.9, "ωB97M-V in C-PCM": -90.2}, {"member": "Si(OH)–Ge at a corner of a ten-atom cage cut from silicon and capped with H, as on a (111) face, with Si elsewhere", "ωB97M-V": -75.9, "PBE0-D3(BJ)": -55.6, "r²SCAN-D4": -70.8, "LC-ωPBE-D3(BJ)": -64.8, "ωB97M-V in C-PCM": -73.5}, {"member": "Ge(OH)–Si at a corner of a ten-atom cage cut from silicon and capped with H, as on a (111) face, with Si elsewhere", "ωB97M-V": -18.0, "PBE0-D3(BJ)": 0.3, "r²SCAN-D4": -16.4, "LC-ωPBE-D3(BJ)": -4.7, "ωB97M-V in C-PCM": -14.8}, {"member": "Ge(OH)–Ge at a corner of a ten-atom cage cut from germanium and capped with H, as on a (111) face", "ωB97M-V": -13.9, "PBE0-D3(BJ)": 2.1, "r²SCAN-D4": -11.4, "LC-ωPBE-D3(BJ)": -7.5, "ωB97M-V in C-PCM": -5.6}], "agreement": {"margin": 4.0, "all methods": {"on_each_member's_sign": {"agree": 2, "disagree": 0, "too_close_to_tell": 2}, "on_each_pair's_order": {"agree": 5, "disagree": 0, "too_close_to_tell": 1}}, "PBE0-D3(BJ) against ωB97M-V": {"on_each_member's_sign": {"agree": 2, "disagree": 0, "too_close_to_tell": 2}, "on_each_pair's_order": {"agree": 5, "disagree": 0, "too_close_to_tell": 1}, "mean_difference": 19.8, "mean_absolute_difference_as_percent_of_the_mean_size": 39.6, "mean_absolute_difference_in_changes_between_members_as_percent_of_their_mean_size": 9.3}, "r²SCAN-D4 against ωB97M-V": {"on_each_member's_sign": {"agree": 4, "disagree": 0}, "on_each_pair's_order": {"agree": 6, "disagree": 0}, "mean_difference": 4.3, "mean_absolute_difference_as_percent_of_the_mean_size": 8.6, "mean_absolute_difference_in_changes_between_members_as_percent_of_their_mean_size": 7.5}, "LC-ωPBE-D3(BJ) against ωB97M-V": {"on_each_member's_sign": {"agree": 4, "disagree": 0}, "on_each_pair's_order": {"agree": 5, "disagree": 0, "too_close_to_tell": 1}, "mean_difference": 11.7, "mean_absolute_difference_as_percent_of_the_mean_size": 23.4, "mean_absolute_difference_in_changes_between_members_as_percent_of_their_mean_size": 10.5}, "ωB97M-V in C-PCM against ωB97M-V": {"on_each_member's_sign": {"agree": 4, "disagree": 0}, "on_each_pair's_order": {"agree": 6, "disagree": 0}, "mean_difference": 3.9, "mean_absolute_difference_as_percent_of_the_mean_size": 7.8, "mean_absolute_difference_in_changes_between_members_as_percent_of_their_mean_size": 7.1}}}]}